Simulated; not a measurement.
{"material": "amorphous SiO₂/largely crystalline HfO₂ with an oxide layer of 75% Ca and 25% Na", "family": "dipole layers between amorphous silica and largely crystalline hafnia", "design": {"dopant": "Ca", "codopant": "Na", "share": 25}, "added_cations_1e14_per_cm2": {"Ca": 5.44, "Na": 1.81}, "method": "Learned potentials made this structure. NEP89 quenched the two films, and PET-MAD relaxed them, and then, with every mass set to 25 u, melted the middle of the stack at 5000 K, held it at 3200 K for 4.5 ps, cooled it to 1400 K in 9 ps and then to 100 K, and relaxed it. r²SCAN at 500 eV (PAW, Γ point, dipole correction) then relaxed it for up to 12 steps, towards 0.12 eV/Å. Atoms tagged 0 stayed where the potentials put them, and those tagged 2 moved as one body. The undoped stacks' and crystalline oxides' values were calculated beforehand in the DFT code, with the same PAW files. A threshold shift is the vacuum step of a blank, which is the same stack with a layer of HfO₂, less this stack's.", "check_against_measurements": "This method missed its check: for six elements, differences between mean shifts were 0.32 V off, where 0.25 was allowed and predicting no change gives 0.44. That supports a large change's direction, and not its size. The other quantities are unchecked. No measured shift was compared for Ca. No measured shift was compared for Na.", "limits": "There is no silicon channel, gate metal or fixed charge, and the layer was put at the interface by hand. The potentials have no explicit long-range electrostatics. PET-MAD's energies favour large dipoles more than r²SCAN's do, so it probably exaggerates differences between layers. The slab's free faces can set its gap. The melt's height is fixed by an assumed volume for each oxide, which the added thickness mostly repeats.", "note": "This is one small glass. Its step scatters from glass to glass by 0.6 to 1.2 V, depending on the layer, so only the mean of many is a prediction. A state's shares are as the DFT code divides it among the atoms, and another division would give other shares.", "zero_of_the_shifts": "The blank only adds HfO₂ to HfO₂, which should shift nothing, yet its vacuum step lies 0.26 ± 0.05 V from that of the stack with no layer, for an unknown cause. So the zero of these shifts is unsure by about that much, and those from the blank were mostly more negative than the measured ones.", "threshold_shift_of_all_cells_V": {"mean": -1.138, "standard_error": 0.086, "cells": 128, "mean_from_the_stack_with_no_layer": -0.874}, "r2SCAN": {"vacuum_step_hafnia_less_silica_eV": -1.519, "slab_gap_eV": 3.598, "highest_filled_state_shares": {"O": 0.94, "Si": 0.02, "Hf": 0.0, "Ca": 0.02, "Na": 0.01}, "lowest_empty_state_shares": {"O": 0.4, "Si": 0.0, "Hf": 0.59, "Ca": 0.0, "Na": 0.0}, "threshold_shift_V": -0.125, "largest_force_left_eV_per_angstrom": 0.07, "dopants": {"Ca": {"effective_coordination_number": 4.37, "oxygen_bond_angstrom": 2.3, "share_of_its_oxygens_on_Si": 0.52, "share_of_its_oxygens_on_Hf": 0.7}, "Na": {"effective_coordination_number": 3.77, "oxygen_bond_angstrom": 2.388, "share_of_its_oxygens_on_Si": 0.88, "share_of_its_oxygens_on_Hf": 0.12}}, "Si_O_Si_bridges": 40, "oxygens_on_one_Si": 16, "O_O_bonds": 0}, "structure_from_the_learned_potentials": {"cell_angstrom": [10.5, 10.5, 29.0], "elements": "O O O O O O Si Si Si O O O Si O Si Si Si Si O O O O O Si O O O Si O O Si O O O Si O O O Si O O Si O O O O O Si Si O Si O O O O O Si O O Si O Si O Si Si Si O O Si O O O O Hf Hf O Hf Hf O O Hf O O O Hf O O O O O O O Hf O Hf O O O O O Hf Hf O O O Hf Hf Hf O Hf O Hf O O O Hf O Hf O O O O O Hf O O O O O Hf O O Hf O Hf O O O Hf O O Hf Hf O O Ca Ca Na O Ca O O Ca O Ca O Ca Na O", "tags": "110011000000110100011000011101011011011011000001000010111000010101010111122221121222212121222121212221222112111121121212212111122212111111112212111111111111111", "positions_angstrom": [[2.799, 7.334, 13.247], [3.269, 5.27, 10.807], [2.245, 6.961, 6.16], [9.739, 0.756, 5.373], [0.234, 0.954, 11.21], [7.174, 9.765, 10.252], [4.377, 3.445, 6.941], [8.325, 4.834, 6.721], [2.793, 5.748, 7.088], [3.972, 4.904, 6.309], [1.731, 2.239, 9.011], [9.006, 8.667, 5.701], [2.471, 10.383, 16.573], [1.149, 0.547, 17.321], [6.05, 4.673, 8.949], [7.565, 8.856, 11.589], [5.438, 9.182, 6.777], [8.047, 7.608, 6.498], [8.058, 1.578, 7.144], [2.73, 1.524, 11.342], [3.353, 7.855, 10.723], [2.16, 9.079, 7.91], [0.265, 2.458, 6.95], [9.608, 6.411, 8.732], [4.755, 3.789, 8.501], [7.164, 4.554, 10.201], [5.638, 7.057, 15.466], [0.075, 9.869, 11.43], [3.973, 8.956, 6.102], [6.081, 0.409, 15.59], [6.451, 1.424, 7.022], [4.798, 0.274, 10.584], [2.843, 5.876, 15.319], [10.213, 9.863, 7.58], [8.044, 5.686, 11.099], [0.79, 3.418, 11.257], [1.187, 9.284, 5.503], [5.433, 6.094, 9.561], [4.022, 0.708, 11.927], [9.506, 5.06, 7.834], [9.476, 5.992, 10.261], [1.765, 6.49, 14.216], [5.422, 9.258, 8.42], [1.712, 4.614, 7.56], [3.032, 2.526, 6.827], [6.487, 8.022, 6.371], [5.645, 2.652, 6.309], [3.878, 6.442, 9.931], [9.346, 2.083, 6.284], [3.34, 6.514, 8.4], [2.411, 8.58, 6.374], [6.914, 4.845, 7.568], [6.704, 9.208, 12.863], [8.411, 7.38, 8.107], [0.355, 9.301, 9.988], [7.503, 7.229, 11.242], [1.342, 2.071, 10.662], [0.404, 7.352, 8.504], [8.251, 6.157, 5.784], [1.647, 2.975, 7.582], [6.047, 0.08, 6.218], [2.773, 8.495, 12.127], [5.942, 1.275, 8.554], [7.399, 0.401, 16.55], [10.173, 9.781, 5.959], [5.879, 10.392, 9.484], [8.738, 3.546, 5.8], [3.691, 9.74, 12.644], [0.667, 8.96, 8.524], [4.764, 1.664, 12.943], [1.255, 9.086, 12.234], [2.605, 1.079, 15.46], [5.675, 3.992, 15.359], [2.001, 4.443, 22.095], [8.998, 4.437, 22.101], [0.25, 0.301, 21.803], [0.255, 7.026, 23.196], [7.191, 8.95, 19.339], [9.652, 6.539, 19.509], [7.253, 5.552, 21.816], [1.427, 2.531, 16.622], [7.253, 0.303, 21.81], [5.504, 5.882, 23.627], [0.234, 3.023, 21.612], [3.751, 1.773, 23.196], [9.124, 9.532, 19.942], [2.0, 0.633, 23.613], [2.649, 8.853, 16.108], [5.498, 3.071, 23.58], [8.787, 4.275, 19.919], [2.01, 8.326, 23.559], [3.769, 8.275, 21.607], [0.246, 1.774, 23.195], [7.808, 7.558, 18.059], [3.76, 7.028, 23.195], [8.576, 5.032, 12.43], [9.005, 8.324, 23.573], [5.136, 4.698, 19.928], [2.006, 5.886, 23.619], [1.993, 3.073, 23.562], [5.505, 9.688, 22.091], [0.32, 8.204, 19.493], [9.001, 0.628, 23.621], [3.754, 0.303, 21.801], [5.51, 8.324, 23.571], [7.566, 5.887, 19.186], [3.773, 0.316, 19.472], [5.504, 4.437, 22.104], [3.753, 0.019, 17.582], [3.678, 3.353, 19.146], [2.17, 4.633, 19.97], [4.69, 5.596, 16.083], [5.496, 0.628, 23.618], [1.887, 9.789, 20.0], [8.868, 5.214, 15.378], [7.249, 1.774, 23.203], [5.055, 1.924, 19.258], [9.0, 9.687, 22.094], [5.403, 9.704, 20.04], [9.008, 5.881, 23.625], [3.759, 3.024, 21.614], [2.131, 7.283, 19.243], [3.757, 5.55, 21.811], [1.877, 7.121, 17.012], [2.468, 1.862, 19.556], [5.919, 7.145, 19.663], [0.742, 7.231, 15.198], [8.992, 3.071, 23.578], [7.247, 3.021, 21.618], [2.003, 9.692, 22.087], [7.073, 4.667, 17.752], [0.251, 5.549, 21.81], [4.022, 6.54, 19.796], [0.308, 8.296, 17.56], [0.262, 4.738, 19.149], [0.185, 2.96, 18.218], [3.231, 3.361, 17.168], [0.831, 5.464, 17.464], [7.578, 3.744, 15.884], [3.873, 6.196, 17.825], [0.249, 8.274, 21.61], [7.257, 7.028, 23.202], [9.766, 4.238, 13.915], [7.259, 8.272, 21.612], [7.101, 10.451, 18.106], [7.198, 2.507, 19.162], [0.419, 1.075, 19.47], [7.924, 0.564, 13.731], [8.486, 9.969, 15.841], [9.122, 7.807, 16.067], [7.753, 2.012, 16.918], [0.587, 3.224, 15.052], [1.123, 5.473, 11.107], [8.358, 2.856, 14.276], [4.6, 1.98, 15.168], [9.123, 9.399, 11.954], [5.248, 9.02, 14.522], [4.234, 3.552, 11.73], [0.931, 5.473, 13.301]]}, "structure_after_r2SCAN": {"cell_angstrom": [10.5, 10.5, 29.0], "elements": "O O O O O O Si Si Si O O O Si O Si Si Si Si O O O O O Si O O O Si O O Si O O O Si O O O Si O O Si O O O O O Si Si O Si O O O O O Si O O Si O Si O Si Si Si O O Si O O O O Hf Hf O Hf Hf O O Hf O O O Hf O O O O O O O Hf O Hf O O O O O Hf Hf O O O Hf Hf Hf O Hf O Hf O O O Hf O Hf O O O O O Hf O O O O O Hf O O Hf O Hf O O O Hf O O Hf Hf O O Ca Ca Na O Ca O O Ca O Ca O Ca Na O", "tags": "110011000000110100011000011101011011011011000001000010111000010101010111122221121222212121222121212221222112111121121212212111122212111111112212111111111111111", "positions_angstrom": [[2.963, 7.332, 13.223], [3.277, 5.266, 10.79], [2.245, 6.961, 6.16], [9.739, 0.756, 5.373], [0.301, 0.911, 11.256], [7.205, 9.741, 10.229], [4.377, 3.445, 6.941], [8.325, 4.834, 6.721], [2.793, 5.748, 7.088], [3.972, 4.904, 6.309], [1.731, 2.239, 9.011], [9.006, 8.667, 5.701], [2.589, 10.187, 16.461], [1.26, 0.336, 17.196], [6.05, 4.673, 8.949], [7.58, 8.835, 11.572], [5.438, 9.182, 6.777], [8.047, 7.608, 6.498], [8.058, 1.578, 7.144], [2.766, 1.554, 11.326], [3.413, 7.859, 10.692], [2.16, 9.079, 7.91], [0.265, 2.458, 6.95], [9.608, 6.411, 8.732], [4.755, 3.789, 8.501], [7.197, 4.57, 10.185], [5.904, 7.046, 15.381], [0.102, 9.825, 11.442], [3.973, 8.956, 6.102], [6.168, 0.274, 15.568], [6.451, 1.424, 7.022], [4.853, 0.282, 10.605], [3.146, 5.778, 15.241], [10.213, 9.863, 7.58], [8.084, 5.661, 11.104], [0.795, 3.384, 11.308], [1.187, 9.284, 5.503], [5.453, 6.103, 9.541], [4.056, 0.743, 11.923], [9.506, 5.06, 7.834], [9.501, 5.996, 10.254], [2.029, 6.345, 14.157], [5.422, 9.258, 8.42], [1.712, 4.614, 7.56], [3.032, 2.526, 6.827], [6.487, 8.022, 6.371], [5.645, 2.652, 6.309], [3.903, 6.432, 9.92], [9.346, 2.083, 6.284], [3.34, 6.514, 8.4], [2.411, 8.58, 6.374], [6.914, 4.845, 7.568], [6.703, 9.199, 12.829], [8.411, 7.38, 8.107], [0.304, 9.315, 9.97], [7.542, 7.204, 11.264], [1.362, 2.052, 10.665], [0.404, 7.352, 8.504], [8.251, 6.157, 5.784], [1.647, 2.975, 7.582], [6.047, 0.08, 6.218], [2.833, 8.482, 12.099], [5.942, 1.275, 8.554], [7.498, 0.33, 16.495], [10.173, 9.781, 5.959], [5.9, 10.389, 9.481], [8.738, 3.546, 5.8], [3.683, 9.769, 12.61], [0.667, 8.96, 8.524], [4.742, 1.692, 12.979], [1.276, 8.971, 12.187], [2.748, 0.891, 15.364], [5.818, 3.933, 15.077], [2.069, 4.261, 21.97], [9.066, 4.254, 21.977], [0.317, 0.119, 21.679], [0.322, 6.844, 23.072], [7.292, 8.813, 19.224], [9.746, 6.33, 19.327], [7.32, 5.37, 21.692], [1.549, 2.327, 16.497], [7.32, 0.121, 21.686], [5.571, 5.7, 23.503], [0.301, 2.841, 21.488], [3.818, 1.591, 23.072], [9.224, 9.359, 19.83], [2.067, 0.451, 23.489], [2.8, 8.664, 15.99], [5.566, 2.889, 23.456], [8.769, 4.093, 19.676], [2.077, 8.144, 23.435], [3.836, 8.093, 21.483], [0.313, 1.592, 23.071], [7.934, 7.482, 17.923], [3.827, 6.846, 23.071], [8.72, 5.016, 12.403], [9.073, 8.141, 23.449], [5.205, 4.531, 19.802], [2.073, 5.704, 23.495], [2.06, 2.891, 23.438], [5.572, 9.506, 21.967], [0.415, 8.002, 19.363], [9.069, 0.446, 23.496], [3.822, 0.121, 21.677], [5.577, 8.142, 23.446], [7.624, 5.746, 18.952], [3.839, 0.128, 19.368], [5.572, 4.255, 21.979], [3.861, -0.184, 17.487], [3.743, 3.158, 19.054], [2.224, 4.425, 19.851], [5.081, 5.55, 16.06], [5.564, 0.446, 23.494], [1.964, 9.592, 19.877], [9.094, 5.026, 15.274], [7.316, 1.592, 23.079], [5.12, 1.738, 19.184], [9.068, 9.505, 21.97], [5.477, 9.518, 19.915], [9.075, 5.699, 23.5], [3.826, 2.842, 21.49], [2.214, 7.066, 19.18], [3.824, 5.368, 21.687], [2.061, 6.904, 16.922], [2.529, 1.666, 19.451], [6.045, 6.976, 19.536], [0.93, 7.008, 15.116], [9.06, 2.889, 23.454], [7.314, 2.839, 21.494], [2.07, 9.51, 21.963], [6.912, 4.818, 17.37], [0.318, 5.367, 21.686], [4.127, 6.387, 19.688], [0.465, 8.099, 17.441], [0.336, 4.53, 18.986], [0.267, 2.747, 18.071], [3.349, 3.131, 17.075], [1.013, 5.238, 17.346], [7.702, 3.636, 15.651], [4.01, 6.119, 17.719], [0.316, 8.092, 21.486], [7.324, 6.846, 23.078], [9.989, 4.089, 13.771], [7.326, 8.09, 21.488], [7.264, 10.418, 18.082], [7.276, 2.206, 19.125], [0.484, 0.854, 19.318], [8.041, 0.47, 13.667], [8.639, 9.953, 15.808], [9.291, 7.762, 15.945], [7.775, 1.974, 16.803], [0.79, 3.038, 14.897], [1.133, 5.458, 11.019], [8.544, 2.731, 14.112], [4.719, 1.91, 15.211], [9.144, 9.368, 11.968], [5.242, 8.949, 14.477], [3.65, 3.651, 12.263], [1.26, 5.289, 13.221]]}, "run_times": ["melt and quench of 2 cells with the learned potential PET-MAD, 64 runs (159 atoms): 2,047 to 5,089 s each on 4 vCPUs (AMD EPYC, Intel Xeon).", "r²SCAN relaxation, 128 runs (159 atoms): 94 to 1,174 s each on 16 vCPUs (AMD EPYC, Intel Xeon).", "HSE06 single point, 4 runs (159 atoms): 416 to 817 s each on 16 vCPUs (AMD EPYC, Intel Xeon)."]}